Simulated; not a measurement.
{"formula": "Y2Ni4GeSb3", "space_group": "P-4m2", "property": "optical response and colour of a metal", "method": {"name": "r²SCAN", "program": "dft", "known_error": "In our tests on 21 metals, its reflectance near 633 nm missed the measured one by 4 percentage points in the median, but by 19 to 28 in copper, TiN and AuAl₂, and in an earlier test by 38 in VN."}, "notes": ["The spectrum is that of independent particles, without local fields or spin–orbit coupling. The free electrons' damping isn't calculated, but taken as 0.1 eV. The transitions between bands are smeared by 0.1 eV, and their lifetimes, which would smooth peaks and dips, are left out.", "A reflectance is a flat surface's at normal incidence, and the colour is that of its mirror reflection in daylight. They and ε are means over polarisations. The film is free-standing and has that mean ε, and the sunlight is AM1.5G. The sphere is far smaller than the wavelength, and a value for a range is a mean over photon energy.", "The lowest plasmon is taken as the first energy at which ε₁ rises through zero with an ε₂ under 2, or under 5 if that zero is sharp. The strongest peak of energy loss can lie far higher. Over 8 eV ε₁ often grazes zero, so the plasmon can be many eV wide, and another zero could have counted. Its energy hasn't been tested against measurement."], "values": {"unscreened_plasma_energy_of_free_electrons_eV": 4.01, "least_unscreened_plasma_energy_over_polarisations_eV": 3.1, "polarisation_of_plasmon_and_onset": "across c", "lowest_plasmon_eV": 16.18, "interband_onset_eV": null, "reflectance_percent": {"450 nm": 46, "550 nm": 49, "633 nm": 49, "650 nm": 49}, "permittivity_at_633_nm": {"ε1": 2.2, "ε2": 17}, "interband_ε2": {"0.5 eV": 43, "0.75 eV": 33, "1 eV": 26, "1.25 eV": 19, "1.5 eV": 15, "2 eV": 17, "3 eV": 11, "5 eV": 8.3}, "colour_CIELAB": {"L*": 76, "a*": -1, "b*": 3, "C*": 3}, "sunlight_absorbed_by_an_opaque_piece_percent": 45, "daylight_through_a_10_nm_film_percent": 27, "width_of_hyperbolic_range_eV": 0.0, "absorption_of_a_small_sphere_in_water_um2_per_um3": {"400 to 700 nm": 17, "700 to 1350 nm": 7.4}, "mean_interband_ε2_from_800_to_2500_nm": 26}, "structure": {"cell": {"a": 4.279, "c": 9.962}, "sites": [["Y", "2g", 0, 0.5, 0.2501], ["Ni", "1a", 0, 0, 0], ["Ni", "1b", 0.5, 0.5, 0], ["Ni", "2g", 0, 0.5, 0.6205], ["Ge", "1c", 0.5, 0.5, 0.5], ["Sb", "1d", 0, 0, 0.5], ["Sb", "2g", 0, 0.5, 0.8674]], "relaxed_in": "r²SCAN", "starting_structure": "a guess, made by putting other elements into a known structure and scaling its cell"}, "ground_state": {"method": "r²SCAN", "program": "dft", "energy_above_hull_meV_per_atom": 63, "magnetic_order": "none"}, "notes_on_the_results": {"notes": ["The free electrons' plasma energy is 4.01 eV (4.4 across c and 3.1 along c). The plasmon is given for light polarised across c, where the crystal conducts best. That polarisation's ε₁ first rises through zero at 1.56 eV, but with an ε₂ of 17 that is too damped to count as a plasmon. The lowest zero that is sharp, or has little loss, is the plasmon at 16.18 eV.", "Up to 8 eV, the mean ε₂ of the transitions between bands has a local peak of 10 at 5.9 eV. For light polarised across c, the ε₂ of the transitions between bands is already over 1 at 0.3 eV, the lowest energy that is looked at, so no onset is given. A clear window, in which it stays under 1 just above the plasmon, is looked for only where the plasmon lies under 5 eV.", "At 633 nm, depending on the polarisation, it reflects 51% across c and 45% along c, a contrast of 6 points.", "The absorption of a small sphere of it in water has no strong, clear peak between 0.5 and 5 eV, but rises to 54 μm² per μm³ by 5 eV. The sphere's plasmon needs ε₁ near −3.5 and a small ε₂.", "From 2.19 eV to 3.07 eV, ε₁ is negative for one polarisation and positive for another, and that is the widest of several such stretches. But to count as hyperbolic it has to be larger in size than ε₂ in both, and no such range is 0.05 eV wide. Within that stretch it comes nearest at 2.68 eV, where ε is −1.2 + 13i across c and 1.5 + 13i along c."]}, "run_times": {"this_property": ["r²SCAN single point with independent-particle optics (10 atoms, 294 k-points, 147-point k-mesh for the optics, 162 bands, k·p interpolation between the k-points): 1.9 min on 4 vCPUs (AMD EPYC)."]}}